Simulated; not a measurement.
{"formula": "BiMnO(PO4)", "space_group": "P2_1/c", "property": "band gap and magnetic moments under pressure", "method": {"name": "r²SCAN+U (U = 1.7 eV on Mn), from cells of slightly less and more volume with the shape and atoms relaxed, at 0 K", "program": "dft", "known_error": "In our tests of r²SCAN on nine mostly stiff crystals without moments, the gap's dE/d ln V was on average 1.0 eV from the measured one and its dE/dP 7 meV per GPa, though a soft crystal's error per GPa can be many times that, and those tests say nothing of a magnet's slopes."}, "notes": ["The slopes leave out spin–orbit coupling, which can change them.", "The remaining notes are on the crystal's structure and ground state.", "In our tests on oxides of divalent Mn or Ni, the gap in r²SCAN with a U was mostly too narrow, by up to 1.8 eV.", "With spin–orbit coupling a gap in r²SCAN+U is usually too narrow, so it needn't be nearer the real one than the gap without.", "r²SCAN+U can choose the wrong magnetic order, or give one to a crystal that really has none."], "caution": "Some of these results are doubtful; see the notes after them.", "values": {"gap_slope_with_pressure_meV_per_GPa": -19.3, "gap_slope_with_log_volume_eV": 1.51, "least_direct_gap_slope_with_log_volume_eV": null, "log_moment_slope_with_log_volume": 0.01, "hydrostatic_bulk_modulus_GPa": 78.4}, "structure": {"cell": {"a": 5.37, "b": 11.371, "c": 7.634, "beta": 112.29}, "sites": [["Bi", "4e", 0.0643, 0.0969, 0.1861], ["Mn", "4e", 0.4432, 0.0896, 0.8119], ["P", "4e", 0.1867, 0.6501, 0.9795], ["O", "4e", 0.1198, 0.172, 0.5991], ["O", "4e", 0.2347, 0.0232, 0.9852], ["O", "4e", 0.27, 0.5783, 0.838], ["O", "4e", 0.2709, 0.5823, 0.1677], ["O", "4e", 0.3179, 0.727, 0.5078]], "relaxed_in": "r²SCAN+U (U = 1.7 eV on Mn)", "starting_structure": "a measured one from the Crystallography Open Database"}, "ground_state": {"method": "r²SCAN+U", "program": "dft", "energy_above_hull_meV_per_atom": 0, "band_gap_eV": 3.24, "band_gap_with_spin_orbit_eV": 2.7, "magnetic_order": "antiferromagnetic"}, "notes_on_the_results": {"notes": ["With 2% less and more volume (steps of 0.02 in ln V), and the shape and atoms relaxed, in the same magnetic order, the pressure changes by +1.64 and −1.49 GPa, which is a bulk modulus of 78.4 GPa. Each 1% of volume changes a by 0.47%, b by 0.26% and c by 0.27%, and the angles too.", "The r²SCAN+U gap changes by −27 meV when squeezed and by +34 meV when stretched, so dE/d ln V is 1.51 eV and dE/dP is −19.3 meV per GPa.", "The least direct gap changes by −25 meV when squeezed and by +33 meV when stretched. Those make no single slope. The squeezed side alone gives a dE/d ln V of 1.23 eV and the stretched side 1.64, and neither counts as a result.", "The integral of the spin density's size, which is 0.62 μB per atom, changes by −0.03% when squeezed and by +0.03% when stretched, so d ln m/d ln V is 0.01.", "The remaining notes are on the crystal's structure and ground state.", "The ground state's band edges weren't searched for again with spin–orbit coupling, so its gap with that may be too wide."]}, "run_times": {"this_property": ["r²SCAN+U relaxation in a fixed cell, 7 runs (64 atoms, 48 k-points, spin-polarised): from 1.7 min (4 steps) to 3.2 min (6 steps) on 16 vCPUs (AMD EPYC), summing to 17 min.", "r²SCAN+U single point with band energies, 3 runs (64 atoms, 48 k-points, spin-polarised): from 71 s (bands at 22 k-points) to 1.9 min (bands at 23 k-points) on 16 vCPUs (AMD EPYC), summing to 4.5 min.", "Together these used 5.8 vCPU-hours."]}}